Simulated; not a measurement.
{"formula": "LuFe2O4", "space_group": "R-3m", "property": "relaxed structure and ground state", "method": {"name": "vdW-DF2", "program": "VASP 6.6.1", "in_general": "The crystal is relaxed with density functional theory in VASP, a plane-wave PAW code, using vdW-DF2, a nonlocal van der Waals functional, with spin. DFT starts from a learned potential's guess (PET-MAD or PET-OMat) where that lies near the starting structure, and from the starting structure too where the guess goes far. A few collinear magnetic orders are tried wherever a moment survives, and the relaxation keeps the starting symmetry unless such an order lowers it. All this is at 0 K, for perfectly ordered crystals, without zero-point energy, spin–orbit coupling or a Hubbard U. VASP gives the energies, forces and stresses, and our own optimiser moves the atoms and the cell, with the stress corrected for the finite cutoff.", "caveats": ["This functional's exchange is a GGA's, which makes a magnetic insulator's gap far too narrow, or closes it. In our test rev-vdW-DF2 gave NiCl₂ 1.0 eV, where HSE06 gave 4.2.", "The ground state's runs didn't search the filling of the open d or f shell, so a state of lower energy, perhaps with a gap, may have been missed."]}, "notes": ["This functional's exchange is a GGA's, which makes a magnetic insulator's gap far too narrow, or closes it. In our test rev-vdW-DF2 gave NiCl₂ 1.0 eV, where HSE06 gave 4.2."], "caution": "Some of these results are doubtful; see the notes after them.", "structure": {"cell": {"a": 3.474, "c": 26.045}, "sites": [["Lu", "3a", 0, 0, 0], ["Fe", "6c", 0, 0, 0.214], ["O", "6c", 0, 0, 0.1273], ["O", "6c", 0, 0, 0.2918]], "relaxed_in": "vdW-DF2", "starting_structure": "a calculated one from the Materials Project", "before_relaxation": {"space_group": "R-3m", "cell": {"a": 3.471, "c": 25.368}, "sites": [["Lu", "3a", 0, 0, 0], ["Fe", "6c", 0, 0, 0.2143], ["O", "6c", 0, 0, 0.1284], ["O", "6c", 0, 0, 0.293]]}}, "values": {"volume_Å3_per_atom": 12.96, "density_g_per_cm3": 6.42, "formation_energy_eV_per_atom": -2.328, "band_gap_eV": 0.0, "magnetic_order": "antiferromagnetic", "net_spin_moment_μB_per_formula_unit": 0.0, "largest_atomic_spin_moment_μB": 3.37}, "notes_on_the_results": {"notes": ["Relaxed LuFe₂O₄: space group R-3m, 7 atoms in the primitive cell, 12.96 Å³ per atom, 6.42 g/cm³", "Neighbours: Lu has 6 O at 2.28 Å [LuO₆ octahedron, angles 81 to 99°]. Fe has 5 O (4 at 2.02 and 1 at 2.26 Å) [FeO₅ trigonal bipyramid]. O1 has 4 Fe (3 at 2.02 and 1 at 2.26 Å). O2 has 1 Fe at 2.02 Å and 3 Lu at 2.28 Å. The shortest Fe–Fe distance is 3.18 Å, Lu–Lu 3.47 Å and Lu–Fe 3.70 Å.", "Formation energy: −2.328 eV per atom, from hcp Lu (space group P6_3/mmc), ferromagnetic bcc Fe (space group Im-3m) and O₂ molecules.", "Magnetism: undecided, since the states that were compared may fill their orbitals differently. The results here are for the one that ends lowest, which is antiferromagnetic, with no net moment. Spins are opposed in 1/3 of the Fe–Fe pairs at 3.18 Å and in 2/3 at 3.47 Å. The spins form alternating (012) layers, 2.9 Å apart. The moments within atomic spheres, whose radii are about 0.4 of each atom's shortest bond and so grow with it, are Fe ±3.37, O1 ±0.13, O2 ±0.09 μB.", "This is the lowest state found from 13 collinear starts. On the structure relaxed from parallel spins, rougher runs with fewer k-points give the states these energies in meV per Fe, by the share of Fe–Fe pairs that are opposed: 1/3 at 3.18 Å, 2/3 at 4.74 Å and 1/3 at 6.48 Å, −129; 1/3 at 3.18 Å, 2/3 at 4.74 Å and 2/3 at 6.48 Å, −129; this order (1/3 at 3.18 Å, all at 4.74 Å and 1/3 at 6.48 Å), −125; 1/3 at 3.18 Å, all at 4.74 Å and 2/3 at 6.48 Å, −124; parallel, 0; all at 3.18 Å, all at 4.74 Å and all at 6.48 Å, +14.0. With each relaxed and with the full k-points, this state lies 148 meV per Fe below parallel spins. The order that is lowest in the list ends 2.3 meV per Fe above this one. The list leaves out further states, from −107 up.", "This order drops a symmetry axis through the Fe ions, whose partly filled d level can then take a filling of its orbitals that parallel spins may have missed. So its difference from parallel spins may not be a coupling of the spins and isn't counted as one, and the order is in doubt.", "This order strains the crystal by up to 0.7% and shifts atoms by up to 0.08 Å, which is averaged out in the structure above. Before that averaging, Fe has 5 O at 1.99 to 2.27 Å.", "Band gap (vdW-DF2): none, as the valence and conduction bands overlap, by at least 0.13 eV. The density of states at the Fermi level, averaged over about 0.1 eV, is 0.30 per eV per atom."], "on_the_method": {"caveats": ["This order drops a symmetry axis through the Fe ions, whose partly filled d level can then take a filling of its orbitals that parallel spins may have missed. So its difference from parallel spins may not be a coupling of the spins and isn't counted as one, and the order is in doubt."]}}, "run_times": {"this_calculation": ["VASP, vdW-DF2 single point, 17 runs: from 41 s (7 atoms, 64 k-points, spin-polarised, light settings) to 11 min (14 atoms, 400 k-points, spin-polarised) on 16 vCPUs, summing to 43 min.", "VASP, vdW-DF2 single point, 5 runs (28 atoms, spin-polarised): from 7.2 min (48 k-points, light settings) to 28 min (200 k-points) on 32 vCPUs, summing to 64 min.", "The learned potential PET-OMat, finite-difference Hessian to precondition DFT's relaxation, 3 runs: from 7 s (7 atoms) to 8 s (28 atoms) on 4 vCPUs (Intel Xeon), summing to 23 s.", "VASP, vdW-DF2 relaxation, 2 runs (spin-polarised, 5 steps): 15 min (7 atoms, 338 k-points) and 19 min (14 atoms, 120 k-points) on 16 vCPUs.", "VASP, vdW-DF2 relaxation (28 atoms, 60 k-points, spin-polarised, 6 steps): 67 min on 32 vCPUs (AMD EPYC).", "VASP, vdW-DF2 single point with band energies (14 atoms, 400 k-points, bands at 823 k-points, spin-polarised): 95 min on 16 vCPUs (Intel Xeon).", "Together these used 116 vCPU-hours."]}}